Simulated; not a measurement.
{"formula": "Mg2Si", "space_group": "Fm-3m", "property": "an insulator's quasiparticle gap, as photoemission measures it", "method": {"name": "G₀W₀, starting from the crystal as relaxed in r²SCAN", "program": "dft", "settings": {"start": "r²SCAN"}, "as_run": ["G₀W₀ from r²SCAN, by the DFT code, on the structure that r²SCAN relaxed in the DFT code, with the screening's full dependence on frequency and without spin–orbit coupling or phonons."], "by_quantity": ["band gap, least direct gap: G₀W₀ from r²SCAN"], "in_general": "One step of many-body perturbation theory corrects a starting functional's band edges for screened exchange and correlation. Excitons, phonons and spin–orbit coupling, which usually lower absorption edges, are left out. Started from r²SCAN it averaged 0.1 eV above 24 simple solids' measured gaps, and started from HSE06 0.3, scattering by 0.2. From r²SCAN, shallow filled d levels left gaps too narrow, by 1.4 eV in CuCl and 0.5 in ZnO, probably partly because our basis is incomplete. The DFT code calculates the quasiparticle levels. Our own scripts extrapolate them in plane waves and k-points, interpolate the corrections onto the crystal's denser bands, and for heavy atoms may estimate spin–orbit coupling from its effect in r²SCAN."}, "notes": ["G₀W₀ from r²SCAN, by the DFT code, on the structure that r²SCAN relaxed in the DFT code, with the screening's full dependence on frequency and without spin–orbit coupling or phonons."], "values": {"band_gap_by_G₀W₀_from_r²SCAN_in_eV": 0.77, "least_direct_gap_by_G₀W₀_from_r²SCAN_in_eV": 2.68, "excess_of_the_least_direct_gap_over_the_band_gap_by_G₀W₀_from_r²SCAN_in_eV": 1.9}, "structure": {"cell": {"a": 6.338}, "sites": [["Mg", "8c", 0.25, 0.25, 0.25], ["Si", "4a", 0, 0, 0]], "relaxed_in": "r²SCAN", "starting_structure": "a measured one from the Crystallography Open Database"}, "notes_on_the_results": {"notes": ["Band gap by G₀W₀: 0.77 eV, indirect, from Γ to X. The least direct gap is 2.68 eV, at Γ.", "In r²SCAN, G₀W₀'s two edge states lie 0.44 eV apart. With bare exact exchange in place of r²SCAN's exchange and correlation they would lie 4.5 eV apart, so screening takes back 3.7 eV. The quasiparticles' weights Z are 0.75 at the top and 0.77 at the bottom.", "Convergence: 343 k-points, with the screening and the empty bands cut off at 100 eV, give an unconverged 0.62 eV. Extrapolating the mesh, from 128 and 343 points, changes that by −0.01 eV. Extrapolating the basis, by runs with harder PAW files and cutoffs of up to 600 eV on a coarser mesh, changes it by +0.17 eV. The numerical error is about ±0.07 eV, mostly from the basis."], "on_the_method": {"caveats": ["The numerical error is about ±0.07 eV, mostly from the basis."], "uncertainty_of_the_calculation": {"band gap": "0.07 eV"}}}, "run_times": {"this_calculation": ["G₀W₀@r²SCAN quasiparticle energies with their ground state, 6 runs (3 atoms): from 2 s (2×2×2 k-mesh, 157 bands, 100 eV screening cutoff) to 4.8 min (2×2×2 k-mesh, 2,136 bands, 600 eV screening cutoff) on 4 vCPUs (Intel Xeon), summing to 8.2 min.", "r²SCAN single point with band energies (3 atoms, 7×7×7 k-mesh, bands at 24 k-points): 1 s on 4 vCPUs (Intel Xeon).", "Together these used 33 vCPU-minutes."]}}